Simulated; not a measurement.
{"formula": "Sr4MgIn2", "space_group": "R-3m", "property": "relaxed structure and formation energy", "method": {"name": "r²SCAN", "program": "dft", "known_error": "On alloys and other crystals with few anions or none in our tests, it missed measured formation enthalpies by 0.05 eV per atom and volumes by 1.5% on average. Its competing phases and elements may have used any of our builds. Put on one zero, their energies agreed within 0.13 meV per atom in nine of ten, but about one magnetic run in fifty ended in another state."}, "notes": ["A learned potential took the relaxation's first steps, and DFT finished it. No distortion of lower symmetry was looked for, except any that an order of spins or orbitals brings, so the crystal may be unstable against one.", "The hull is built from a list of measured and predicted phases of these elements, in the same method. Most of those were relaxed by a learned potential and then loosely by DFT, which in a few left the potential's cell as it was.", "The states at the Fermi level are averaged over about 0.1 eV.", "A label such as Sr1 counts that element's sites, in the structure's order.", "The formation energy is relative to fcc Sr (ferromagnetic in r²SCAN, unlike the real metal; the moments lower that metal by about 8 meV per Sr atom), hcp Mg and tetragonal In.", "Our list of phases has no other structure of this formula, so none was compared."], "structure": {"cell": {"a": 5.741, "c": 28.119}, "sites": [["Sr", "6c", 0, 0, 0.1271], ["Sr", "6c", 0, 0, 0.3784], ["Mg", "3a", 0, 0, 0], ["In", "6c", 0, 0, 0.2546]], "relaxed_in": "r²SCAN", "before_relaxation": {"source": "a calculated one from the Alexandria database", "space_group": "R-3m", "cell": {"a": 5.764, "c": 28.128}, "sites": [["Sr", "6c", 0, 0, 0.1271], ["Sr", "6c", 0, 0, 0.3785], ["Mg", "3a", 0, 0, 0], ["In", "6c", 0, 0, 0.2545]]}}, "values": {"formation_energy_eV_per_atom": -0.339, "energy_above_hull_meV_per_atom": 50, "cohesive_energy_eV_per_atom": 2.29, "band_gap_eV": 0.0, "states_at_fermi_level_per_eV_per_atom": 0.81, "unenhanced_sommerfeld_coefficient_mJ_per_K2_per_mol_of_atoms": 1.92, "density_g_per_cm3": 3.75, "volume_Å3_per_atom": 38.22, "magnetic_order": "none", "list_of_orders": [{"order": "parallel spins", "energy_meV_per_magnetic_atom": -8.4}, {"order": "no moments", "energy_meV_per_magnetic_atom": 0}], "dimensions_of_bonding": 3, "is_polar": false, "nearest_neighbours_Å": {"Sr–In": 3.45, "Sr–Mg": 3.55}, "neighbours": {"Sr1": "1 Mg at 3.57 Å, 4 In at 3.58 Å and 6 Sr (3 at 3.99 and 3 at 4.04 Å)", "Sr2": "4 In (3 at 3.45 and 1 at 3.48 Å), 3 Mg at 3.55 Å and 3 Sr at 4.04 Å", "Mg": "8 Sr (6 at 3.55 and 2 at 3.57 Å)", "In": "8 Sr (3 at 3.45, 1 at 3.48 and 4 at 3.58 Å)"}, "shortest_distances_of_other_pairs_Å": {"Mg–In": 3.99}, "lowest_mixture_of_other_formulas": [{"formula": "Sr28In11", "space_group": "Imm2", "share_of_atoms": 0.506, "formation_energy_eV_per_atom": -0.388, "structure_is_from": "the Materials Project"}, {"formula": "Sr2MgIn", "space_group": "Cmcm", "share_of_atoms": 0.26, "formation_energy_eV_per_atom": -0.357, "structure_is_by_analogy": true}, {"formula": "SrMgIn", "space_group": "P4/nmm", "share_of_atoms": 0.234, "formation_energy_eV_per_atom": -0.428, "structure_is_by_analogy": true}], "energy_above_that_mixture_meV_per_atom": 50}, "notes_on_the_results": {"notes": ["This is the lowest state found from seven collinear starts. The list's distances and energies, per In, are from rougher runs with fewer k-points, on the structure relaxed from parallel spins. With the two compared states relaxed and with the full k-points, the lowest of them loses its moments."]}, "run_times": {"relaxation_and_ground_state": ["The learned potential PET-MAD, first guess at the structure, which DFT may not use (7 atoms): 12 s on 4 vCPUs (AMD EPYC).", "r²SCAN single point, 6 runs (7 atoms): from 5 s (108 k-points, light settings) to 30 s (108 k-points, spin-polarised, light settings) on 4 vCPUs (AMD EPYC), summing to 83 s.", "r²SCAN single point, 4 runs (14 atoms, spin-polarised, light settings): from 7 s (98 k-points) to 13 s (54 k-points) on 16 vCPUs (AMD EPYC), summing to 42 s.", "r²SCAN relaxation, 5 runs (7 atoms): from 12 s (392 k-points, 4 steps) to 29 s (392 k-points, spin-polarised, 4 steps) on 16 vCPUs (AMD EPYC), summing to 1.9 min.", "r²SCAN single point with band energies (7 atoms, 196 k-points, bands at 98 k-points): 10 s on 16 vCPUs (Intel Xeon).", "Together these used 51 vCPU-minutes."]}}